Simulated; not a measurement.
{"formula": "Ni3TiTe4", "space_group": "P-43m", "property": "Bader charges", "method": {"name": "r²SCAN, with Bader's analysis of the density", "program": "our DFT code", "known_error": "In our tests on over 100 crystals, our DFT code's and VASP's mean charges of an element differed by 0.01 e in the median, and by about 0.3 e at most, in perchlorates, where our DFT code's match a calculation with all the electrons."}, "notes": ["A Bader charge is not an oxidation state: in a salt it's usually smaller, and in an alloy it also counts how the atoms share the space.", "Our own script averages the atoms' charges, and gives any maximum of the density on a bond between two like atoms of a non-metal or metalloid to those atoms.", "Electrons between the atoms, as in an electride, count as an atom's unless the density has a maximum there.", "The values leave out spin–orbit coupling."], "structure": {"cell": {"a": 5.719}, "sites": [["Ni", "3c", 0, 0.5, 0.5], ["Ti", "1b", 0.5, 0.5, 0.5], ["Te", "4e", 0.2355, 0.2355, 0.2355]], "relaxed_in": "r²SCAN", "starting_structure": "a calculated one from the Alexandria database"}, "values": {"mean_charges_e": {"Ni": -0.01, "Ti": 1.43, "Te": -0.35}, "mean_basin_volumes_Å3": {"Ni": 15.8, "Ti": 10.8, "Te": 32.2}}, "ground_state": {"method": "r²SCAN", "program": "our DFT code", "energy_above_hull_meV_per_atom": 93, "magnetic_order": "none"}, "run_times": {"this_property": ["Our DFT code, r²SCAN single point with Bader charges (8 atoms, 500 k-points): 25 s on 4 vCPUs (Intel Xeon)."]}}